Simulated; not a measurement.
{"formula": "Mg3HgSe4", "space_group": "P-43m", "property": "lattice thermal conductivity", "of": {"temperature_K": 300}, "method": {"name": "the phonons' Boltzmann equation with three-phonon, four-phonon and isotope scattering, and wave-like tunnelling between branches, on forces from r²SCAN+rVV10", "program": "The DFT code, phono3py 4.13 and FourPhonon 1.3, with our own scripts for the force constants", "known_error": "In our test of r²SCAN near 300 K on 44 crystals that are bonded in three dimensions, it lay typically 13% above single crystals' measured values and 50% above polycrystals', and one in ten was off by a factor of 2."}, "notes": ["Mg and Hg are ordered here on sites with like surroundings, over which a real sample may mix them at random. The conductivity is the ordered model's. Scattering by disorder is left out, so the disordered alloy's may be several times lower, above all where it mixes unlike masses.", "The conductivity is a mean over directions, for the perfect lattice as it is at 0 K, whether or not that survives to this temperature.", "The force constants were fitted to the forces in 78 randomly displaced supercells, with Born charges found by perturbation theory with r²SCAN.", "The strongest bonds set the cubic forces' share, which says little of a loosely held atom.", "The carriers' medians are weighted by the heat that each mode carries, and that of the free path needn't be the product of the other two. These medians follow whichever modes still carry the heat, so more scattering can raise them.", "Branches are counted from the lowest at each wavevector.", "The phonons' mesh has 1,331 wavevectors, and a listed mode's share of the heat is that of all its equivalent wavevectors together. The modes nearest Γ also stand for the longer waves that the mesh misses, so their shares, and those of the lowest frequencies, depend on the mesh. The four-phonon rates are sampled at random, so the lifetime and share of a mode that is scattered mostly that way can be far off.", "Tunnelling between branches is in the conductivity, and is left out of the shares of the heat and of the medians.", "The grains' walls are taken to scatter every phonon.", "Wavevectors q are in the reciprocal axes of the conventional cell.", "The values leave out spin–orbit coupling.", "The remaining notes are on the crystal's structure and ground state.", "The gap in r²SCAN+rVV10 is typically 20 to 30% too narrow, by our tests.", "With spin–orbit coupling a gap in r²SCAN+rVV10 is usually too narrow, so it needn't be nearer the real one than the gap without."], "structure": {"cell": {"a": 5.979}, "sites": [["Mg", "3c", 0, 0.5, 0.5], ["Hg", "1a", 0, 0, 0], ["Se", "4e", 0.2575, 0.2575, 0.2575]], "relaxed_in": "r²SCAN+rVV10", "starting_structure": "a calculated one, made by putting other elements into a structure from the Materials Project or the Crystallography Open Database and relaxing it with the learned potential PET-OMat"}, "values": {"conductivity_W_per_m_K": 3.0, "isotopically_pure_conductivity_W_per_m_K": 3.1, "conductivity_in_100_nm_grains_W_per_m_K": 2.2, "frequency_below_which_heat_is_carried_in_100_nm_grains_cm-1": {"50%": 67, "90%": 109}, "percent_of_heat_by_the_lowest_three_branches_in_100_nm_grains": 25, "lattice_thermal_diffusivity_mm2_per_s": 2.1, "isochoric_heat_capacity_MJ_per_m3_K": 1.44, "heat_carriers": {"median_free_path_nm": 16, "median_speed_km_per_s": 1.8, "median_lifetime_ps": 9.4, "percent_of_heat_capacity_that_carries_half_the_heat": 3.4}, "frequency_below_which_heat_is_carried_cm-1": {"50%": 60, "90%": 98}, "percent_of_heat_by_frequency_cm-1": {"0 to 20": 26, "20 to 40": 12, "40 to 60": 12, "60 to 80": 27, "80 to 100": 13, "100 to 120": 4, "120 to 140": 3, "over 140": 2}, "percent_of_heat_by_branch": {"1": 17, "2": 13, "3": 9, "4": 4, "5": 12, "6": 16, "7 to 24": 29}, "modes_that_carry_the_most_heat": [{"branch": 3, "at": "q = (1/11, 0, 0)", "equivalent_wavevectors": 6, "frequency_cm-1": 18, "speed_km_per_s": 3.4, "lifetime_ps": 68, "percent_of_heat": 4.3}, {"branch": 2, "at": "q = (1/11, 0, 0)", "equivalent_wavevectors": 6, "frequency_cm-1": 10, "speed_km_per_s": 2.0, "lifetime_ps": 190, "percent_of_heat": 4.1}, {"branch": 1, "at": "q = (1/11, 0, 0)", "equivalent_wavevectors": 6, "frequency_cm-1": 10, "speed_km_per_s": 2.0, "lifetime_ps": 190, "percent_of_heat": 4.1}, {"branch": 2, "at": "q = (1/11, 1/11, 0)", "equivalent_wavevectors": 12, "frequency_cm-1": 17, "speed_km_per_s": 2.0, "lifetime_ps": 65, "percent_of_heat": 2.6}, {"branch": 1, "at": "q = (2/11, 1/11, 0)", "equivalent_wavevectors": 24, "frequency_cm-1": 17, "speed_km_per_s": 1.8, "lifetime_ps": 55, "percent_of_heat": 2.6}, {"branch": 1, "at": "q = (1/11, 1/11, 0)", "equivalent_wavevectors": 12, "frequency_cm-1": 10, "speed_km_per_s": 1.3, "lifetime_ps": 150, "percent_of_heat": 2.4}, {"branch": 3, "at": "q = (1/11, 1/11, 0)", "equivalent_wavevectors": 12, "frequency_cm-1": 26, "speed_km_per_s": 2.9, "lifetime_ps": 21, "percent_of_heat": 1.7}, {"branch": 1, "at": "q = (2/11, 1/11, 1/11)", "equivalent_wavevectors": 24, "frequency_cm-1": 20, "speed_km_per_s": 1.5, "lifetime_ps": 47, "percent_of_heat": 1.6}], "heat_capacity_weighted_anharmonic_linewidth_percent_of_frequency": 1.8, "cubic_forces_at_classical_thermal_displacements_percent_of_harmonic": 23, "four_phonon_percent_of_heat_carrying_phonons_scattering": 27, "tunnelling_percent_of_conductivity": 4}, "ground_state": {"method": "r²SCAN+rVV10", "program": "dft", "energy_above_hull_meV_per_atom": 31, "magnetic_order": "none"}, "notes_on_the_results": {"notes": ["The conductivity would be 41% higher without four-phonon scattering, and 1% lower in the relaxation-time approximation.", "Our own correction for the longest sound waves, which phono3py's mesh samples poorly, gives 8% of the conductivity.", "Tunnelling isn't calculated again for the mean values without four-phonon scattering, with one isotope of each element and in grains, but is held at 0.12 W/(m K).", "By the fitted force constants, the lowest optical mode at Γ is 39 cm⁻¹, with 45% of its kinetic energy on Hg, 42% on Se and 13% on Mg; and the lowest mode of the waves that double the cell, at R, is 28 cm⁻¹, with 74% of its kinetic energy on Hg and 24% on Se. Under 40 cm⁻¹ the fit can be off by tens of cm⁻¹, and can hide a weak instability.", "A separate calculation of its harmonic spectrum, by frozen waves, found no imaginary mode at its own wavevectors."]}, "run_times": {"this_property": ["Drawing of randomly displaced supercells: 1 s on 4 vCPUs (Intel Xeon).", "r²SCAN+rVV10 single point, 62 runs: from 7 s (40 atoms, 4 k-points) to 35 s (40 atoms, 18 k-points) on 16 vCPUs (AMD EPYC), summing to 13 min.", "r²SCAN+rVV10 single point, 20 runs: from 15 s (24 atoms, 2×2×2 k-mesh) to 26 s (24 atoms, 12 k-points) on 4 vCPUs (AMD EPYC), summing to 6.5 min.", "r²SCAN DFPT permittivity and Born charges with their ground state (8 atoms, 5×5×5 k-mesh, further k-points of its own for the field's response): 42 s on 4 vCPUs (Intel Xeon 6975P-C).", "phono3py and FourPhonon, phonon Boltzmann transport with three-phonon scattering and randomly sampled four-phonon processes, after a fit of force constants to given forces (8 atoms, 1,331 three-phonon q-points): 58 s on 16 vCPUs (AMD EPYC).", "Together these used 4.3 vCPU-hours."]}}